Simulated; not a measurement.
{"formula": "CaCuP4O12", "space_group": "C2/c", "property": "phonon spectrum", "method": {"name": "harmonic phonons by finite displacements in r²SCAN", "program": "The DFT code for the forces and phonopy 4.13 for the interpolation, with our own scripts for the force constants and sums", "known_error": "In our tests of r²SCAN on magnetic insulators, mostly with a U, the highest optical frequency at Γ, without any longitudinal shift, was typically 1% from the measured one and at worst 35% (17 crystals), and the entropy, which lacks the spins' part, up to 22% too low (4)."}, "notes": ["The force constants are from frozen waves at 6 distinct wavevectors, on a superlattice that is at least 14 Å across.", "The LO–TO splitting is from Born charges and ε∞ found by perturbation theory with PBEsol+U, on the crystal as relaxed in PBEsol+U, with a U of 7 eV on Cu, so the longitudinal modes and the highest frequency are less sure than the rest.", "The optical frequencies at Γ are without the shift of the longitudinal modes.", "The sums over the modes are given whether or not the crystal survives to each temperature, and leave out anharmonicity, thermal expansion and the spins' part.", "An instability between the calculated wavevectors could be missed, as could a weak one to a uniform strain.", "The Debye temperature is that of a Debye spectrum with the same mean frequency, and can lie far from the usual one, which rests on the sound waves.", "Wavevectors q are in the reciprocal axes of the conventional cell.", "The remaining notes are on the crystal's structure and ground state.", "r²SCAN can choose the wrong magnetic order, or give one to a crystal that really has none."], "caution": "Some of these results are doubtful; see the notes after them.", "structure": {"cell": {"a": 12.23, "b": 8.672, "c": 9.71, "beta": 117.7}, "sites": [["Ca", "4e", 0, 0.5538, 0.25], ["Cu", "4c", 0.25, 0.25, 0], ["P", "8f", 0.0063, 0.2182, 0.4704], ["P", "8f", 0.1917, -0.0027, 0.6909], ["O", "8f", 0.0436, 0.3594, 0.4194], ["O", "8f", 0.0488, 0.2327, 0.9206], ["O", "8f", 0.0872, 0.1201, 0.1791], ["O", "8f", 0.1235, 0.1056, 0.5427], ["O", "8f", 0.2146, 0.4074, 0.8391], ["O", "8f", 0.2417, 0.0825, 0.8388]], "relaxed_in": "r²SCAN", "starting_structure": "a calculated one from the Materials Project"}, "values": {"has_imaginary_modes": false, "highest_frequency_cm-1": 1340, "optical_frequencies_at_gamma_cm-1": [78, 81, 82, 85, 87, 97, 109, 115, 122, 123, 129, 131, 135, 145, 149, 152, 159, 170, 173, 182, 184, 184, 197, 211, 219, 223, 224, 228, 239, 256, 257, 263, 269, 280, 282, 288, 295, 307, 321, 323, 328, 328, 329, 341, 345, 357, 371, 380, 380, 394, 397, 412, 418, 423, 433, 443, 444, 452, 454, 492, 504, 517, 527, 529, 537, 543, 556, 557, 557, 586, 586, 611, 621, 664, 681, 705, 710, 742, 764, 794, 815, 889, 890, 961, 971, 1017, 1021, 1035, 1035, 1048, 1053, 1068, 1073, 1105, 1120, 1124, 1134, 1244, 1254, 1256, 1267, 1273, 1299, 1305, 1307], "highest_longitudinal_frequency_at_gamma_cm-1": 1338, "frequencies_at_zone_boundary_cm-1": {"q = (1/2, 1/2, 0)": [48, 59, 64, 70, 73, 75, 89, 90, 98, 102, 104, 117, 119, 125, 136, 141, 143, 153, 163, 168, 170, 172, 181, 182, 190, 200, 209, 212, 213, 225, 226, 236, 252, 257, 270, 275, 280, 285, 294, 304, 306, 310, 324, 325, 331, 332, 337, 364, 372, 373, 379, 380, 392, 398, 407, 416, 424, 427, 443, 444, 446, 458, 498, 500, 524, 528, 530, 537, 548, 558, 560, 565, 587, 591, 618, 618, 666, 680, 706, 710, 741, 766, 800, 808, 889, 891, 967, 970, 1021, 1037, 1040, 1049, 1052, 1069, 1072, 1085, 1104, 1121, 1129, 1130, 1248, 1250, 1257, 1275, 1287, 1291, 1301, 1335], "q = (1, 0, 0)": [49, 69, 69, 72, 79, 86, 90, 92, 94, 96, 115, 119, 128, 131, 135, 142, 143, 147, 166, 166, 173, 177, 183, 186, 187, 192, 198, 202, 214, 227, 233, 253, 254, 256, 262, 269, 270, 291, 293, 301, 307, 310, 320, 326, 333, 339, 345, 355, 366, 374, 381, 385, 391, 399, 406, 408, 428, 429, 444, 445, 445, 448, 491, 501, 522, 528, 531, 543, 553, 557, 558, 563, 583, 586, 616, 622, 676, 676, 708, 712, 739, 770, 795, 805, 889, 891, 964, 981, 1030, 1034, 1045, 1049, 1052, 1070, 1072, 1094, 1109, 1111, 1127, 1128, 1234, 1251, 1262, 1265, 1281, 1292, 1306, 1340], "q = (0, 0, 1/2)": [51, 51, 61, 61, 75, 75, 92, 92, 95, 95, 111, 111, 120, 120, 128, 128, 143, 143, 156, 156, 173, 173, 182, 182, 202, 202, 213, 213, 227, 227, 249, 249, 257, 257, 266, 266, 283, 283, 289, 289, 305, 305, 326, 326, 335, 335, 342, 342, 366, 366, 382, 382, 393, 393, 414, 414, 428, 428, 444, 444, 454, 454, 504, 504, 524, 524, 533, 533, 556, 556, 559, 559, 587, 587, 618, 618, 673, 673, 707, 707, 761, 761, 804, 804, 890, 890, 974, 974, 1020, 1020, 1035, 1035, 1051, 1051, 1073, 1073, 1117, 1117, 1132, 1132, 1249, 1249, 1266, 1266, 1299, 1299, 1316, 1316], "q = (1/2, 1/2, 1/2)": [53, 58, 70, 79, 79, 86, 89, 96, 99, 101, 106, 107, 119, 127, 132, 144, 146, 148, 156, 161, 171, 173, 173, 188, 199, 200, 203, 215, 219, 226, 228, 233, 245, 263, 267, 274, 278, 288, 289, 301, 310, 312, 322, 328, 332, 336, 341, 357, 367, 372, 378, 382, 389, 392, 405, 415, 426, 426, 444, 444, 452, 455, 503, 505, 519, 529, 536, 539, 543, 558, 561, 562, 586, 588, 618, 619, 672, 672, 705, 710, 754, 757, 801, 806, 890, 890, 970, 974, 1025, 1030, 1043, 1044, 1050, 1065, 1072, 1073, 1112, 1113, 1132, 1134, 1248, 1255, 1261, 1275, 1286, 1290, 1304, 1336], "q = (1, 0, 1/2)": [56, 56, 70, 70, 81, 81, 92, 92, 110, 110, 119, 119, 125, 125, 134, 134, 144, 144, 155, 155, 168, 168, 185, 185, 194, 194, 212, 212, 229, 229, 237, 237, 252, 252, 264, 264, 283, 283, 297, 297, 308, 308, 324, 324, 335, 335, 348, 348, 373, 373, 377, 377, 396, 396, 407, 407, 429, 429, 444, 444, 448, 448, 503, 503, 528, 528, 537, 537, 545, 545, 560, 560, 586, 586, 618, 618, 673, 673, 711, 711, 754, 754, 802, 802, 890, 890, 977, 977, 1031, 1031, 1050, 1050, 1058, 1058, 1072, 1072, 1109, 1109, 1132, 1132, 1245, 1245, 1261, 1261, 1295, 1295, 1321, 1321]}, "dispersion_cm-1": {"(ζ, 0, 0)": {"ζ = 0": [0, 0, 0, 78, 82, 82, 85, 87, 97, 109, 115, 122, 123, 129, 132, 136, 145, "…", 1267, 1281, 1299, 1305, 1307], "ζ = 1/2*": [12, 44, 64, 72, 79, 84, 91, 92, 92, 101, 115, 119, 128, 133, 135, "…", 1266, 1281, 1291, 1303, 1330], "ζ = 1": [49, 69, 69, 71, 79, 86, 90, 92, 94, 96, 115, 119, 128, 131, 135, "…", 1265, 1281, 1292, 1306, 1340]}, "(0, ζ, 0)": {"ζ = 0": [0, 0, 0, 78, 81, 82, 85, 87, 97, 109, 115, 123, 124, 129, 131, 135, 145, "…", 1270, 1273, 1299, 1307, 1338], "ζ = 1/2*": [41, 57, 65, 75, 78, 84, 85, 91, 102, 102, 107, 109, 127, 129, 131, "…", 1270, 1278, 1301, 1302, 1339], "ζ = 1": [49, 69, 69, 71, 79, 86, 90, 92, 94, 96, 115, 119, 128, 131, 135, "…", 1265, 1281, 1292, 1306, 1340]}, "(0, 0, ζ)": {"ζ = 0": [0, 0, 0, 78, 82, 85, 86, 87, 97, 109, 115, 122, 123, 129, 132, 137, 145, "…", 1267, 1299, 1305, 1307, 1318], "ζ = 1/4*": [28, 30, 30, 77, 80, 84, 89, 90, 96, 102, 116, 116, 119, 126, 127, 132, "…", 1267, 1299, 1301, 1312, 1318], "ζ = 1/2": [51, 51, 61, 61, 75, 75, 92, 92, 95, 95, 111, 111, 120, 120, 128, 128, 143, 143, 156, 156, 173, 173, 182, 182, 202, 202, 213, 213, 227, 227, "…", 1132, 1132, 1249, 1249, 1266, 1266, 1299, 1299, 1316, 1316]}}, "density_of_states": {"bin_width_cm-1": 100, "percent_of_modes": [8, 16, 13, 13, 8, 10, 4, 4, 3, 2, 7, 4, 6, 2]}, "mean_frequency_cm-1": 515, "mean_frequency_by_element_cm-1": {"Ca": 227, "Cu": 185, "P": 637, "O": 527}, "debye_temperature_of_the_mean_frequency_K": 989, "widest_gap_cm-1": 99, "branch_groups": [{"branches": 58, "range_cm-1": [0, 433], "kinetic_energy_percent": {"O": 66, "P": 14, "Cu": 10, "Ca": 10}}, {"branches": 4, "range_cm-1": [442, 458], "kinetic_energy_percent": {"O": 58, "P": 40}}, {"branches": 10, "range_cm-1": [491, 570], "kinetic_energy_percent": {"O": 75, "P": 23}}, {"branches": 2, "range_cm-1": [583, 595], "kinetic_energy_percent": {"O": 74, "P": 24}}, {"branches": 2, "range_cm-1": [611, 622], "kinetic_energy_percent": {"O": 81, "P": 18}}, {"branches": 2, "range_cm-1": [664, 681], "kinetic_energy_percent": {"O": 57, "P": 42}}, {"branches": 2, "range_cm-1": [705, 716], "kinetic_energy_percent": {"P": 59, "O": 41}}, {"branches": 2, "range_cm-1": [739, 770], "kinetic_energy_percent": {"O": 56, "P": 44}}, {"branches": 2, "range_cm-1": [794, 815], "kinetic_energy_percent": {"P": 68, "O": 32}}, {"branches": 2, "range_cm-1": [888, 892], "kinetic_energy_percent": {"O": 87, "P": 13}}, {"branches": 2, "range_cm-1": [961, 995], "kinetic_energy_percent": {"O": 77, "P": 23}}, {"branches": 8, "range_cm-1": [1017, 1094], "kinetic_energy_percent": {"O": 79, "P": 21}}, {"branches": 4, "range_cm-1": [1102, 1135], "kinetic_energy_percent": {"O": 71, "P": 29}}, {"branches": 8, "range_cm-1": [1234, 1340], "kinetic_energy_percent": {"O": 58, "P": 42}}], "zero_point_energy_meV_per_atom": 95.9, "vibrational_free_energy_meV_per_atom": {"50 K": 96, "100 K": 94, "200 K": 86, "298 K": 72, "600 K": -1, "1000 K": -149}, "vibrational_entropy_J_per_K_mol_atoms": {"50 K": 1.3, "100 K": 4.4, "200 K": 10.8, "298 K": 16.5, "600 K": 29.6, "1000 K": 41.0}, "isochoric_heat_capacity_J_per_K_mol_atoms": {"50 K": 2.7, "100 K": 6.5, "200 K": 12.3, "298 K": 15.9, "600 K": 21.2, "1000 K": 23.4}, "isochoric_specific_heat_at_298_K_J_per_g_K": 0.68, "mean_on_site_force_constant_N_per_m": {"Ca": 147, "Cu": 163, "P": 1026, "O": 388}, "rms_displacement_along_one_axis_at_298_K_Å": null, "rms_displacement_along_one_axis_at_0_K_Å": null, "rms_displacement_by_axis_at_298_K_Å": null}, "ground_state": {"method": "r²SCAN", "program": "dft", "energy_above_hull_meV_per_atom": 12, "magnetic_order": "antiferromagnetic"}, "notes_on_the_results": {"notes": ["No mode is imaginary at the wavevectors that were calculated. Between them the interpolation dips to 20i cm⁻¹ in a few modes, which is probably its own error. Calculated directly at q = (1/3, 0, 1/6), where it gave 19i, the lowest mode is 18 cm⁻¹.", "The zone's boundary is listed only where a wave doubles the cell. The softest mode there has 54% of its kinetic energy on O, 28% on P and 13% on Cu.", "The displacements are unsettled and may be far off, and the sums at 50 to 200 K are less sure than the rest, since they rest on the longest waves, which the interpolation makes too soft.", "The forces are those of its calculated antiferromagnetic order at 0 K.", "The dispersion's lines are in the reciprocal axes of the conventional cell, and run from Γ up to the wave that doubles the primitive cell. A point with * is interpolated, which is least sure for the lowest branches, and can make a real mode imaginary. At ζ = 0 the longitudinal modes have their shift for that direction. Here the interpolation may well make the lowest modes too soft. Only the lowest and the highest modes are listed, and … stands for the rest.", "The remaining notes are on the crystal's structure and ground state.", "Without a U, the gap in r²SCAN of a compound with moments on an open d shell can be several times too narrow."]}, "run_times": {"this_property": ["r²SCAN single point, 282 runs (spin-polarised): from 31 s (36 atoms, 72 k-points) to 8.5 min (216 atoms, 15 k-points) on 16 vCPUs (AMD EPYC), summing to 9.7 h.", "PBEsol+U single point, 3 runs (36 atoms, spin-polarised): from 12 s (3×3×3 k-mesh) to 33 s (84 k-points) on 16 vCPUs (AMD EPYC), summing to 60 s.", "PBEsol+U search for the lowest filling of the orbitals (36 atoms, 9 k-points, spin-polarised, light settings): 2.0 min on 4 vCPUs (AMD EPYC).", "PBEsol+U relaxation (36 atoms, 3×3×3 k-mesh, spin-polarised, 11 steps): 45 s on 16 vCPUs (AMD EPYC).", "PBEsol+U single point with band energies, 3 runs (36 atoms, 84 k-points, spin-polarised): from 52 s (bands at 34 k-points) to 81 s (bands at 140 k-points) on 16 vCPUs (AMD EPYC), summing to 3.2 min.", "PBEsol+U DFPT permittivity and Born charges with their ground state (36 atoms, 45 k-points, further k-points of its own for the field's response, spin-polarised): 2.8 min on 16 vCPUs (AMD EPYC).", "phonopy, phonon spectrum and thermal properties from given force constants (36 atoms): 14 s on 4 vCPUs (AMD EPYC).", "phonopy, phonon density of states from given force constants (36 atoms): 6 s on 4 vCPUs (AMD EPYC).", "phonopy, phonon dispersion from given force constants (36 atoms): 2 s on 4 vCPUs (AMD EPYC).", "Together these used 157 vCPU-hours."]}}